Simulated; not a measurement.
{"material": "Ga(010) on ZnTiO₃(10−14) (ilmenite structure)", "family": "metal films on oxides and halides", "design": {"metal": "Ga(010)", "substrate": "ZnTiO3(10-14)"}, "interface": "Ga(010) on ZnTiO₃(10−14) (ilmenite structure)", "metal_structure": "α-gallium", "model": "A clean film on a clean face, at 0 K. It is strained to a common cell with at least six of its atoms to a layer, and never to a smaller one or a multiple of that, even where the two lattices match, so it usually meets the face at many different sites. The work of adhesion is the work to part them, or twice the metal's surface energy if that is less. The contact angle follows from it by the Young–Dupré equation.", "method": "r²SCAN+rVV10 with PAW at 450 eV, in the DFT code. The learned potential PET-MAD searched for the face's reconstruction and the film's placing, and DFT relaxed the lowest that it found, with the ceramic's lower half held and the film's outer layers rigid. There is no dipole correction. Each material's crystal and surface energy, and an insulator's band edges, were calculated once beforehand, and aren't among this design's timed runs.", "check_against_measurements": {"summary": "The work of adhesion was compared with published wetting, mostly read at second hand (Harding 1970, Ogino 1973, Li 1992, Gladkikh 2015, and others). Nearly all is of liquid drops, whose works were divided by 0.78, the median ratio of the liquids' measured tensions to the calculated surface energies. On 46 pairs, changes were 0.73 J/m² off, against 0.84 for predicting none, but changes of substrate alone were no better than predicting none, and Fe, Co and Ni on silica came out about 1 J/m² too low. So the least change is supported only for a change of metal. A single contact angle, fitted to all pairs, does better, at 0.60. Pairs that reacted in the laboratory were left out, though some are allowed here, such as Ti on MgO. The angle was not scored, and the height and the barrier are unchecked. Three pairs that were found later, on Y₂O₃ and BaTiO₃, were missed by 0.4 to 0.6 J/m², and leave those figures nearly as they are. Only 16 of the listed crystals were compared, so the rest are unchecked, as are films of Sb, Bi and compounds.", "properties": {"work of adhesion": {"bar": "missed, with an error in a change of 0.73 J/m² where at most 0.45 was allowed, and 73% of signs right where 80% were needed", "least_change_taken_as_resolved": "0.8 J/m²"}}, "failed": {"a work of adhesion's change between two substrates": "an error in a change of 0.68 J/m², against a bar of 0.45 and 0.60 for predicting no change"}}, "known_limit": "The work to part is the strained film's, while the metal's surface energy is the unstrained one. The contact angle, the cap on the work of adhesion and any interface energy therefore mix the two, and may be biased where the strain changes the film's area by over 5%, as it does in this cell. The size of that bias wasn't calculated.", "warnings": ["There is no Hubbard U, and no spin unless the metal is a magnet, so electrons that pass to the oxide's cations are poorly described."], "caution": "Some of these results are doubtful; see the notes after them.", "work_of_adhesion_J_per_m2": 0.85, "work_to_part_J_per_m2": 0.85, "work_to_part_before_sides_relax_J_per_m2": 1.81, "work_to_part_by_PET_MAD_J_per_m2": 0.57, "given_back_as_sides_relax_J_per_m2": {"film": 0.16, "ceramic": 0.8}, "contact_angle_degrees": 111, "metal_surface_energy_J_per_m2": 1.32, "ceramic_surface_energy_mean_of_both_faces_J_per_m2": 1.14, "first_layer_above_highest_ceramic_atom_angstrom": 1.44, "first_layer_to_nearest_ceramic_atom": {"Ga–O": {"least_angstrom": 1.92, "mean_angstrom": 2.52, "film_atoms": 12, "film_atoms_near_the_least": 6, "near_means_within_angstrom": 0.35}, "Ga–Ti": {"least_angstrom": 2.69, "mean_angstrom": 3.4, "film_atoms": 12, "film_atoms_near_the_least": 2, "near_means_within_angstrom": 0.35}, "Ga–Zn": {"least_angstrom": 2.47, "mean_angstrom": 3.27, "film_atoms": 12, "film_atoms_near_the_least": 4, "near_means_within_angstrom": 0.35}}, "in_the_top_angstrom_of_a_cell_of_the_bare_face": "3 O and 1 Ti", "area_angstrom2": 112.9, "film_principal_strains": [0.0063, -0.0663], "angle_as_laid_between_film_shortest_in_plane_bond_and_face_shortest_repeat_degrees": 0.3, "k_mesh": [3, 2, 1], "electron_barrier_with_HSE06_edges_eV": 1.12, "ceramic_HSE06_gap_on_its_mesh_eV": 4.86, "barrier_range_over_the_middle_atoms_eV": 0.27, "barrier_definition": "The bulk's HSE06 conduction edge, lined up on the electrostatic potential at the slab's middle atoms, less the slab's r²SCAN+rVV10 Fermi level. The range is the span of those atoms' line-ups. That span is between single sites of a thin, relaxed slab, and isn't the mean's error. In 173 test designs the innermost atoms alone moved the mean by at most about 0.25 eV.", "bulk_HSE06_and_r2SCAN_edges_seconds_on_16_CPUs": 42, "crystals": ["ZnTiO₃ is indexed in R-3, with a = 5.060 Å, c = 13.821 Å, as DFT relaxed it. It started from the Materials Project's entry mp-14142, which PET-MAD relaxed first.", "Ga is indexed in Cmce, with a = 4.461 Å, b = 7.564 Å, c = 4.491 Å, as DFT relaxed it."], "structure_relaxed_by_PET_MAD": {"cell_angstrom": [[-8.998, 0.0, 0.0], [-0.462, -12.552, 0.0], [0.0, 0.0, 32.312]], "elements": ["O", "O", "O", "O", "O", "O", "O", "O", "O", "Ti", "Ti", "Ti", "Zn", "Zn", "Zn", "Zn", "Zn", "Zn", "Ti", "Ti", "Ti", "O", "O", "O", "O", "O", "O", "O", "O", "O", "O", "O", "O", "O", "O", "O", "O", "O", "O", "Ti", "Ti", "Ti", "Zn", "Zn", "Zn", "Zn", "Zn", "Zn", "Ti", "Ti", "Ti", "O", "O", "O", "O", "O", "O", "O", "O", "O", "O", "O", "O", "O", "O", "O", "O", "O", "O", "Ti", "Ti", "Ti", "Zn", "Zn", "Zn", "Zn", "Zn", "Zn", "Ti", "Ti", "Ti", "O", "O", "O", "O", "O", "O", "O", "O", "O", "O", "O", "O", "O", "O", "O", "O", "O", "O", "Ti", "Ti", "Ti", "Zn", "Zn", "Zn", "Zn", "Zn", "Zn", "Ti", "Ti", "Ti", "O", "O", "O", "O", "O", "O", "O", "O", "O", "Ga", "Ga", "Ga", "Ga", "Ga", "Ga", "Ga", "Ga", "Ga", "Ga", "Ga", "Ga", "Ga", "Ga", "Ga", "Ga", "Ga", "Ga", "Ga", "Ga", "Ga", "Ga", "Ga", "Ga", "Ga", "Ga", "Ga", "Ga", "Ga", "Ga", "Ga", "Ga", "Ga", "Ga", "Ga", "Ga", "Ga", "Ga", "Ga", "Ga", "Ga", "Ga", "Ga", "Ga", "Ga", "Ga", "Ga", "Ga", "Ga", "Ga", "Ga", "Ga", "Ga", "Ga", "Ga", "Ga", "Ga", "Ga", "Ga", "Ga", "Ga", "Ga", "Ga", "Ga", "Ga", "Ga", "Ga", "Ga", "Ga", "Ga", "Ga", "Ga"], "positions_angstrom": [[-1.112, -8.775, 5.5], [-6.802, -0.407, 5.5], [-3.957, -4.591, 5.5], [-6.666, -5.399, 6.198], [-3.821, -9.583, 6.198], [-0.514, -1.215, 6.198], [-7.664, -10.43, 6.19], [-4.356, -2.062, 6.19], [-1.511, -6.246, 6.19], [-8.763, -12.381, 6.454], [-5.455, -4.013, 6.454], [-2.61, -8.197, 6.454], [-5.777, -10.2, 6.655], [-2.47, -1.832, 6.655], [-8.622, -6.016, 6.655], [-5.89, -7.007, 7.048], [-3.045, -11.19, 7.048], [-8.736, -2.823, 7.048], [-9.007, -9.374, 6.8], [-5.7, -1.007, 6.8], [-2.854, -5.19, 6.8], [-1.08, -11.068, 7.012], [-6.77, -2.7, 7.012], [-3.925, -6.884, 7.012], [-7.93, -7.768, 7.207], [-5.085, -11.952, 7.207], [-1.778, -3.585, 7.207], [-1.706, -8.584, 7.992], [-7.396, -0.216, 7.992], [-4.551, -4.4, 7.992], [-5.786, -8.891, 8.17], [-2.479, -0.523, 8.17], [-8.632, -4.707, 8.17], [-8.475, -9.738, 8.869], [-5.168, -1.37, 8.869], [-2.322, -5.554, 8.869], [-6.362, -6.394, 8.982], [-3.517, -10.578, 8.982], [-0.21, -2.211, 8.982], [-7.488, -8.191, 9.166], [-4.642, -12.375, 9.166], [-1.335, -4.007, 9.166], [-1.536, -10.256, 9.307], [-7.226, -1.888, 9.307], [-4.381, -6.072, 9.307], [-7.818, -11.495, 9.562], [-4.511, -3.128, 9.562], [-1.666, -7.312, 9.562], [-4.794, -9.401, 9.673], [-1.487, -1.034, 9.673], [-7.639, -5.218, 9.673], [-8.716, -6.983, 9.889], [-5.871, -11.167, 9.889], [-2.563, -2.799, 9.889], [-3.767, -7.856, 9.955], [-0.922, -12.04, 9.955], [-6.612, -3.672, 9.955], [-6.44, -8.621, 10.688], [-3.132, -0.254, 10.688], [-0.287, -4.438, 10.688], [-1.566, -9.011, 10.917], [-7.237, -0.672, 10.922], [-4.424, -4.872, 10.985], [-7.071, -5.622, 11.64], [-4.232, -9.813, 11.648], [-0.926, -1.455, 11.65], [-8.262, -10.709, 11.683], [-4.994, -2.332, 11.694], [-2.163, -6.489, 11.737], [-9.359, -12.45, 11.914], [-6.047, -4.086, 11.954], [-3.206, -8.276, 11.925], [-6.316, -10.35, 11.996], [-3.036, -2.014, 11.982], [-9.181, -6.243, 11.901], [-6.386, -7.382, 12.257], [-3.535, -11.583, 12.261], [-0.299, -3.23, 12.227], [-0.544, -9.548, 12.389], [-6.223, -1.126, 12.39], [-3.44, -5.374, 12.479], [-4.463, -7.113, 12.721], [-1.61, -11.274, 12.565], [-7.343, -2.912, 12.671], [-8.511, -7.977, 12.638], [-5.646, -12.136, 12.699], [-2.446, -3.78, 12.81], [-2.182, -8.787, 13.437], [-7.861, -0.406, 13.451], [-5.115, -4.504, 13.546], [-6.267, -9.124, 13.673], [-3.041, -0.835, 13.627], [-9.197, -4.97, 13.535], [-8.938, -9.957, 14.329], [-5.712, -1.551, 14.412], [-2.926, -5.762, 14.451], [-6.894, -6.567, 14.402], [-3.954, -10.732, 14.496], [-0.783, -2.5, 14.486], [-7.92, -8.392, 14.553], [-5.076, -12.546, 14.599], [-1.877, -4.169, 14.683], [-4.991, -6.244, 14.972], [-2.025, -10.396, 15.004], [-7.82, -2.212, 14.542], [-8.298, -11.716, 15.04], [-5.154, -3.292, 15.188], [-2.188, -7.516, 14.929], [-5.264, -9.662, 15.178], [-1.932, -1.133, 15.134], [-8.289, -5.498, 14.97], [-0.261, -7.234, 15.252], [-6.296, -11.342, 15.265], [-3.101, -3.193, 15.678], [-4.03, -8.137, 15.686], [-1.395, -12.268, 15.134], [-7.368, -3.875, 15.648], [-7.082, -8.658, 16.172], [-3.497, -0.366, 16.125], [-0.835, -4.911, 16.116], [-3.515, 0.352, 17.892], [-7.959, 0.343, 17.485], [-3.521, -3.63, 17.627], [-7.936, -3.644, 17.53], [-3.972, -7.986, 17.648], [-8.157, -8.099, 17.689], [-5.337, -1.79, 17.563], [-9.649, -1.679, 17.641], [-5.212, -5.651, 17.45], [-9.733, -5.792, 17.844], [-5.502, -10.135, 17.845], [-10.121, -10.006, 17.427], [-1.047, 0.448, 19.171], [-5.755, 0.264, 19.223], [-1.271, -3.701, 19.244], [-5.833, -3.821, 19.249], [-1.534, -7.984, 19.146], [-6.042, -8.008, 19.271], [-2.876, -1.692, 19.23], [-7.473, -1.668, 19.201], [-3.1, -5.846, 19.088], [-7.445, -5.851, 19.092], [-3.146, -10.036, 19.202], [-7.832, -10.224, 19.169], [-3.526, -1.709, 21.606], [-8.025, -1.709, 21.606], [-3.68, -5.893, 21.606], [-8.179, -5.893, 21.606], [-3.834, -10.077, 21.606], [-8.333, -10.077, 21.606], [-4.934, 0.383, 21.606], [-9.432, 0.383, 21.606], [-5.088, -3.801, 21.606], [-9.586, -3.801, 21.606], [-5.242, -7.985, 21.606], [-9.74, -7.985, 21.606], [-1.277, -1.709, 23.031], [-5.775, -1.709, 23.031], [-1.431, -5.893, 23.031], [-5.929, -5.893, 23.031], [-1.585, -10.077, 23.031], [-6.083, -10.077, 23.031], [-2.684, 0.383, 23.031], [-7.183, 0.383, 23.031], [-2.838, -3.801, 23.031], [-7.337, -3.801, 23.031], [-2.992, -7.985, 23.031], [-7.491, -7.985, 23.031], [-3.449, 0.383, 25.388], [-7.948, 0.383, 25.388], [-3.603, -3.801, 25.388], [-8.102, -3.801, 25.388], [-3.757, -7.985, 25.388], [-8.256, -7.985, 25.388], [-5.01, -1.709, 25.388], [-9.509, -1.709, 25.388], [-5.164, -5.893, 25.388], [-9.663, -5.893, 25.388], [-5.318, -10.077, 25.388], [-9.817, -10.077, 25.388], [-1.2, 0.383, 26.812], [-5.698, 0.383, 26.812], [-1.354, -3.801, 26.812], [-5.852, -3.801, 26.812], [-1.508, -7.985, 26.812], [-6.006, -7.985, 26.812], [-2.761, -1.709, 26.812], [-7.26, -1.709, 26.812], [-2.915, -5.893, 26.812], [-7.414, -5.893, 26.812], [-3.069, -10.077, 26.812], [-7.568, -10.077, 26.812]]}, "structure_relaxed_by_DFT": {"cell_angstrom": [[-8.998, 0.0, 0.0], [-0.462, -12.552, 0.0], [0.0, 0.0, 32.312]], "elements": ["O", "O", "O", "O", "O", "O", "O", "O", "O", "Ti", "Ti", "Ti", "Zn", "Zn", "Zn", "Zn", "Zn", "Zn", "Ti", "Ti", "Ti", "O", "O", "O", "O", "O", "O", "O", "O", "O", "O", "O", "O", "O", "O", "O", "O", "O", "O", "Ti", "Ti", "Ti", "Zn", "Zn", "Zn", "Zn", "Zn", "Zn", "Ti", "Ti", "Ti", "O", "O", "O", "O", "O", "O", "O", "O", "O", "O", "O", "O", "O", "O", "O", "O", "O", "O", "Ti", "Ti", "Ti", "Zn", "Zn", "Zn", "Zn", "Zn", "Zn", "Ti", "Ti", "Ti", "O", "O", "O", "O", "O", "O", "O", "O", "O", "O", "O", "O", "O", "O", "O", "O", "O", "O", "Ti", "Ti", "Ti", "Zn", "Zn", "Zn", "Zn", "Zn", "Zn", "Ti", "Ti", "Ti", "O", "O", "O", "O", "O", "O", "O", "O", "O", "Ga", "Ga", "Ga", "Ga", "Ga", "Ga", "Ga", "Ga", "Ga", "Ga", "Ga", "Ga", "Ga", "Ga", "Ga", "Ga", "Ga", "Ga", "Ga", "Ga", "Ga", "Ga", "Ga", "Ga", "Ga", "Ga", "Ga", "Ga", "Ga", "Ga", "Ga", "Ga", "Ga", "Ga", "Ga", "Ga", "Ga", "Ga", "Ga", "Ga", "Ga", "Ga", "Ga", "Ga", "Ga", "Ga", "Ga", "Ga", "Ga", "Ga", "Ga", "Ga", "Ga", "Ga", "Ga", "Ga", "Ga", "Ga", "Ga", "Ga", "Ga", "Ga", "Ga", "Ga", "Ga", "Ga", "Ga", "Ga", "Ga", "Ga", "Ga", "Ga"], "positions_angstrom": [[-1.112, -8.775, 5.5], [-6.802, -0.407, 5.5], [-3.957, -4.591, 5.5], [-6.666, -5.399, 6.198], [-3.821, -9.583, 6.198], [-0.514, -1.215, 6.198], [-7.664, -10.43, 6.19], [-4.356, -2.062, 6.19], [-1.511, -6.246, 6.19], [-8.763, -12.381, 6.454], [-5.455, -4.013, 6.454], [-2.61, -8.197, 6.454], [-5.777, -10.2, 6.655], [-2.47, -1.832, 6.655], [-8.622, -6.016, 6.655], [-5.89, -7.007, 7.048], [-3.045, -11.19, 7.048], [-8.736, -2.823, 7.048], [-9.007, -9.374, 6.8], [-5.7, -1.007, 6.8], [-2.854, -5.19, 6.8], [-1.08, -11.068, 7.012], [-6.77, -2.7, 7.012], [-3.925, -6.884, 7.012], [-7.93, -7.768, 7.207], [-5.085, -11.952, 7.207], [-1.778, -3.585, 7.207], [-1.706, -8.584, 7.992], [-7.396, -0.216, 7.992], [-4.551, -4.4, 7.992], [-5.786, -8.891, 8.17], [-2.479, -0.523, 8.17], [-8.632, -4.707, 8.17], [-8.475, -9.738, 8.869], [-5.168, -1.37, 8.869], [-2.322, -5.554, 8.869], [-6.362, -6.394, 8.982], [-3.517, -10.578, 8.982], [-0.21, -2.211, 8.982], [-7.488, -8.191, 9.166], [-4.642, -12.375, 9.166], [-1.335, -4.007, 9.166], [-1.536, -10.256, 9.307], [-7.226, -1.888, 9.307], [-4.381, -6.072, 9.307], [-7.818, -11.495, 9.562], [-4.511, -3.128, 9.562], [-1.666, -7.312, 9.562], [-4.794, -9.401, 9.673], [-1.487, -1.034, 9.673], [-7.639, -5.218, 9.673], [-8.716, -6.983, 9.889], [-5.871, -11.167, 9.889], [-2.563, -2.799, 9.889], [-3.767, -7.856, 9.955], [-0.922, -12.04, 9.955], [-6.612, -3.672, 9.955], [-6.44, -8.621, 10.688], [-3.132, -0.254, 10.688], [-0.287, -4.438, 10.688], [-1.56, -9.006, 10.889], [-7.234, -0.669, 10.899], [-4.414, -4.865, 10.947], [-7.067, -5.628, 11.609], [-4.231, -9.82, 11.62], [-0.921, -1.455, 11.616], [-8.259, -10.71, 11.643], [-4.989, -2.339, 11.655], [-2.161, -6.5, 11.687], [-9.351, -12.452, 11.912], [-6.043, -4.087, 11.945], [-3.2, -8.282, 11.922], [-6.322, -10.359, 12.009], [-3.037, -2.026, 11.99], [-9.192, -6.244, 11.913], [-6.386, -7.378, 12.282], [-3.532, -11.584, 12.296], [-0.288, -3.22, 12.258], [-0.536, -9.547, 12.379], [-6.213, -1.134, 12.38], [-3.429, -5.376, 12.456], [-4.449, -7.112, 12.688], [-1.601, -11.266, 12.532], [-7.321, -2.91, 12.66], [-8.521, -7.971, 12.623], [-5.65, -12.141, 12.678], [-2.426, -3.79, 12.764], [-2.171, -8.784, 13.408], [-7.846, -0.397, 13.413], [-5.084, -4.522, 13.487], [-6.271, -9.112, 13.626], [-3.036, -0.823, 13.581], [-9.172, -4.983, 13.512], [-8.922, -9.964, 14.283], [-5.7, -1.558, 14.379], [-2.883, -5.768, 14.406], [-6.863, -6.584, 14.368], [-3.946, -10.749, 14.433], [-0.751, -2.501, 14.39], [-7.884, -8.424, 14.542], [-5.068, -12.55, 14.595], [-1.851, -4.176, 14.661], [-4.951, -6.262, 14.965], [-2.027, -10.398, 15.005], [-7.792, -2.187, 14.577], [-8.312, -11.737, 15.043], [-5.156, -3.347, 15.167], [-2.159, -7.535, 14.938], [-5.252, -9.667, 15.152], [-1.913, -1.147, 15.074], [-8.267, -5.522, 14.949], [-0.228, -7.238, 15.26], [-6.277, -11.342, 15.252], [-3.054, -3.16, 15.609], [-4.033, -8.131, 15.636], [-1.391, -12.271, 15.073], [-7.34, -3.904, 15.599], [-7.072, -8.684, 16.152], [-3.474, -0.383, 16.078], [-0.808, -4.895, 16.078], [-3.494, 0.323, 17.86], [-7.942, 0.326, 17.46], [-3.527, -3.565, 17.553], [-7.904, -3.64, 17.478], [-3.979, -7.958, 17.607], [-8.152, -8.141, 17.676], [-5.427, -1.805, 17.501], [-9.632, -1.702, 17.566], [-5.154, -5.6, 17.397], [-9.699, -5.785, 17.825], [-5.434, -10.156, 17.788], [-10.139, -10.023, 17.39], [-1.05, 0.417, 19.169], [-5.736, 0.244, 19.223], [-1.27, -3.695, 19.241], [-5.824, -3.83, 19.264], [-1.561, -7.966, 19.142], [-6.022, -8.042, 19.264], [-2.886, -1.694, 19.225], [-7.475, -1.69, 19.231], [-3.058, -5.791, 19.09], [-7.396, -5.856, 19.064], [-3.121, -10.048, 19.207], [-7.772, -10.232, 19.181], [-3.536, -1.718, 21.608], [-8.035, -1.718, 21.608], [-3.69, -5.902, 21.608], [-8.189, -5.902, 21.608], [-3.844, -10.086, 21.608], [-8.343, -10.086, 21.608], [-4.944, 0.374, 21.608], [-9.442, 0.374, 21.608], [-5.098, -3.81, 21.608], [-9.596, -3.81, 21.608], [-5.252, -7.994, 21.608], [-9.75, -7.994, 21.608], [-1.287, -1.718, 23.033], [-5.785, -1.718, 23.033], [-1.441, -5.902, 23.033], [-5.939, -5.902, 23.033], [-1.595, -10.086, 23.033], [-6.093, -10.086, 23.033], [-2.694, 0.374, 23.033], [-7.193, 0.374, 23.033], [-2.848, -3.81, 23.033], [-7.347, -3.81, 23.033], [-3.002, -7.994, 23.033], [-7.501, -7.994, 23.033], [-3.459, 0.374, 25.39], [-7.958, 0.374, 25.39], [-3.613, -3.81, 25.39], [-8.112, -3.81, 25.39], [-3.767, -7.994, 25.39], [-8.266, -7.994, 25.39], [-5.02, -1.718, 25.39], [-9.519, -1.718, 25.39], [-5.174, -5.902, 25.39], [-9.673, -5.902, 25.39], [-5.328, -10.086, 25.39], [-9.827, -10.086, 25.39], [-1.21, 0.374, 26.815], [-5.708, 0.374, 26.815], [-1.364, -3.81, 26.815], [-5.862, -3.81, 26.815], [-1.518, -7.994, 26.815], [-6.016, -7.994, 26.815], [-2.771, -1.718, 26.815], [-7.27, -1.718, 26.815], [-2.925, -5.902, 26.815], [-7.424, -5.902, 26.815], [-3.079, -10.086, 26.815], [-7.578, -10.086, 26.815]]}, "notes_on_the_results": {"warnings": ["Ga(010) is a costly face of α-Ga (1.32 J/m², against 0.75 for (100) by the same method), so it overstates how strongly gallium can hold."]}, "run_times": ["search of a film's placings with PET-MAD (192 atoms): 323 s on 16 vCPUs (AMD EPYC).", "r²SCAN+rVV10 relaxation of a slab, 5 runs (72 to 192 atoms): 79 to 1,999 s each on 16 vCPUs (AMD EPYC, Intel Xeon).", "r²SCAN+rVV10 levels of a slab (192 atoms): 161 s on 16 vCPUs (AMD EPYC)."]}